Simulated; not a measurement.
{"formula": "Ti4SbN2S", "space_group": "P-6m2", "property": "Bader charges", "method": {"name": "r²SCAN, with Bader's analysis of the density", "program": "our DFT code", "known_error": "In our tests on over 100 crystals, our DFT code's and VASP's mean charges of an element differed by 0.01 e in the median, and by about 0.3 e at most, in perchlorates, where our DFT code's match a calculation with all the electrons."}, "notes": ["Sites are numbered by element in the order of the structure's list, and are given only where an element's atoms differ by 0.05 e or more.", "A Bader charge is not an oxidation state: in a salt it's usually smaller, and in an alloy it also counts how the atoms share the space.", "Our own script averages the atoms' charges, and gives any maximum of the density on a bond between two like atoms of a non-metal or metalloid to those atoms.", "Electrons between the atoms, as in an electride, count as an atom's unless the density has a maximum there.", "The values leave out spin–orbit coupling."], "structure": {"cell": {"a": 3.226, "c": 11.811}, "sites": [["Ti", "2g", 0, 0, 0.3557], ["Ti", "2h", "1/3", "2/3", 0.1827], ["Sb", "1a", 0, 0, 0], ["N", "2i", "2/3", "1/3", 0.2683], ["S", "1d", "1/3", "2/3", 0.5]], "relaxed_in": "r²SCAN", "starting_structure": "a calculated one from the Open Quantum Materials Database"}, "values": {"mean_charges_e": {"Ti": 1.53, "Sb": -0.96, "N": -1.92, "S": -1.32}, "charges_of_unlike_sites_e": {"Ti1": 1.61, "Ti2": 1.45}, "mean_basin_volumes_Å3": {"Ti": 9.3, "Sb": 25.5, "N": 12.2, "S": 19.4}}, "ground_state": {"method": "r²SCAN", "program": "our DFT code", "energy_above_hull_meV_per_atom": 69, "magnetic_order": "none"}, "run_times": {"this_property": ["Our DFT code, r²SCAN single point with Bader charges (8 atoms, 1,125 k-points): 29 s on 4 vCPUs (Intel Xeon)."]}}